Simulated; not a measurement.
{"film": "amorphous Ga–Zn oxide (Ga:Zn = 2:1)", "defect": "an oxygen vacancy", "method": "Plane-wave PAW DFT in VASP 6.6.1, with the potentials In_d, Ga_d_GW, Zn, O and H, at 450 eV, in a periodic amorphous cell of about 72 metal atoms, made self-consistent at the one k-point (¼, ¼, ¼). Each run begins with a rough one in PBEsol, which in a charged cell gives a BRMIX warning, as it starts from neutral atoms. Every run is a single point at a structure that r²SCAN relaxed in our DFT code, in a cell that a learned potential had quenched. A defect's structure is a minimum from a search about one site. It needn't be the lowest there, nor its charge the stable one. The cell has one defect for about 100 O, and a uniform background cancels any charge. Its O are matched to the perfect film's by the least movement, which also names any vacant site, and a distance from the defect is from the nearest of that site and its H. r²SCAN and LAK are meta-GGAs, and HSE06 is a screened hybrid. A shift is a core electron's binding energy, as XPS sees it, less its element's mean in the perfect cell. An initial-state shift has no hole, and is that of the depth of r²SCAN's 1s level, for the metals too. A shift with the hole comes from the cost in total energy of taking an electron from one atom's O 1s, In 3d, Ga 2p or Zn 2p shell and out of the cell, while the valence electrons relax, without spin, and the atoms and the other core electrons are held. That cost less the 1s level's depth is set against its mean over eight O, or two atoms of that metal, drawn at random from the perfect cell, and the difference is added to the initial-state shift. A defect's cell is aligned with the perfect one on the levels of the half of the atoms that lie furthest from the defect. The atoms described are any hydroxyl's O, the nearest metal to any H on metal and, where electrons are trapped, the nearby metal or pair of metals whose spheres gain most s electrons in r²SCAN. Beside an H, those must also match the metals that hold the electrons in our DFT code. If that leaves no O or no metal, the most changed one is added, which is that within 4 Å whose 1s level the defect moves most, up or down. In, Ga and Zn count as bonded to O within 2.65, 2.35 and 2.5 Å, and to H within 2.45, 2.2 and 2.25, and H to O within 1.3.", "film's_making": "The film is modelled by 8 cubic, periodic and stoichiometric cells of 168 atoms, with no surface and no hydrogen of their own. A learned potential cooled each from a melt, at 10 K/ps from 1,900 to 700 K, at no pressure. r²SCAN relaxed the cells to zero pressure, though a cube keeps a shear stress of about 1 GPa, and aged them: it put a vacancy (neutral, and +2) or a proton at each O, or a hydride beside each metal atom, relaxed, undid that and relaxed again, and kept any form that was over 0.04 eV lower with no O–O or metal–metal bond. A wider search can still find lower ones. A sputtered or ALD film isn't made so, and its structure may differ.", "known_errors": "An initial-state shift can have the wrong sign beside a defect: in our first 450 or so defects, r²SCAN's hole added 0.4 to 1.0 eV at a hydroxyl, and took 0.3 to 1.0 eV from a metal with trapped electrons, 0.2 ± 0.1 from a hydride's metal and 0.1 ± 0.2 from an O beside a vacancy. Beside a charged defect that was alone, with no free carriers, the shifts would be roughly 0.2 eV higher for each positive charge and lower for each negative one, which can be 100% of them, and that isn't added. The few drawn atoms leave the zero of the shifts with a hole unsure by about 0.04 eV, or 8% of a shift of 0.5 eV. In five defects' cells, a cutoff of 600 eV or four k-points moved r²SCAN's shifts by at most 0.01 eV, or 2% of their mean size. Between gases, such shifts were within about 5% of those of PySCF with all electrons, though each metal had only two or three gases. No larger cell was tried, and no second code has repeated a film.", "lab_check": "Against hydroxyls' measured O 1s shifts in eight crystalline hydroxides and oxyhydroxides, r²SCAN's were 14% (0.16 eV) off on average, mostly too small, which passes our bar of 25%. LAK's and HSE06's were 12% off. In amorphous InGaZnO₄, ZnGa₂O₄ and ZnAl₂O₄, seven separations of O 1s from a metal's line, less the same in that metal's own oxide, were 92% (0.23 eV) off in r²SCAN, which misses that bar, though the sources themselves scatter by 0.1 to 0.3 eV. The shifts of metal–metal bonds in GaSe and InSe had the right sign and were 33% too small, but are too few for a test. No shift at a vacancy or a hydride was checked.", "series": "XPS shifts: oxygen vacancies in amorphous Ga–Zn oxide (Ga:Zn = 2:1)", "cell": {"name": "cell 4, site 104", "atoms_with_no_defect": "Ga48 Zn24 O96", "side_Å": 12.8, "film's_density_g/cm³": 5.08}, "charge": "0", "metals_about_the_vacant_site_in_the_perfect_film": "Ga2Zn", "atoms_within_4_Å_of_the_defect_or_described_below,_by_their_numbers_in_this_cell,_xyz_in_Å": "the vacant site: 0.00 0.00 0.00; Ga 47: 1.05 -0.38 -0.93; Ga 34: -1.01 1.03 -0.69; O 106: 1.47 -2.22 -0.81; O 117: -0.19 0.73 2.69; O 153: -2.67 0.94 0.29; O 81: 2.79 0.35 -0.75; O 102: -1.73 0.42 -2.35; O 87: 2.41 -0.44 1.81; O 116: 1.24 0.08 -2.79; O 99: -0.86 2.84 1.21; O 84: -0.76 2.85 -1.31; Zn 61: 1.00 -0.70 3.03; Ga 32: 3.01 1.03 0.92; Ga 13: 0.46 2.40 2.51; Ga 43: -0.31 0.70 -3.46; O 158: 2.06 2.43 1.62; Ga 17: -3.44 -0.70 0.73; O 139: -2.55 -1.09 2.30; O 136: 0.11 -2.45 2.78; Ga 16: -2.54 2.24 1.58; O 163: -3.27 -1.74 -0.75; Zn 70: -2.48 -1.37 -2.53; Ga 18: 0.62 -3.48 -1.85", "atoms": [{"line": "O 1s of atom 99", "is": "the most changed O within 4 Å", "neighbours_(and_how_many_O_each_metal_has)": "Ga at 1.83 Å (4 O), Ga at 1.88 Å (5 O), Ga at 1.91 Å (4 O)", "from_the_defect_Å": 3.2, "in_the_perfect_film": "Ga at 1.85 Å (4 O), Ga at 1.94 Å (5 O), Ga at 1.99 Å (4 O), Ga at 2.25 Å (5 O)", "moved_from_there_Å": 0.14, "initial-state_shift_in_r²SCAN_eV": -0.24, "of_which_the_change_from_the_perfect_film_eV": -0.46, "shift_with_the_hole_eV": {"r²SCAN": -0.12, "LAK": -0.15, "HSE06": -0.12}}, {"line": "Ga 2p of atom 34", "is": "a metal with a share of the trapped electrons", "neighbours": "O at 1.91, 1.92 and 1.94 Å; nearest metal Ga at 2.51 Å", "from_the_defect_Å": 1.6, "in_the_perfect_film": "O at 1.84, 1.88, 1.89, 1.91 and 2.25 Å; nearest metal Ga at 2.84 Å", "moved_from_there_Å": 0.34, "s_electrons_gained_in_r²SCAN": 0.11, "initial-state_shift_in_r²SCAN_eV": 0.05, "of_which_the_change_from_the_perfect_film_eV": 0.0, "shift_with_the_hole_eV": {"r²SCAN": -0.34, "LAK": -0.32, "HSE06": -0.4}}, {"line": "Ga 2p of atom 47", "is": "a metal with a share of the trapped electrons", "neighbours": "O at 1.89, 1.89 and 1.92 Å; nearest metal Ga at 2.51 Å", "from_the_defect_Å": 1.46, "in_the_perfect_film": "O at 1.83, 1.83, 1.85 and 1.87 Å; nearest metal Zn at 2.85 Å", "moved_from_there_Å": 0.4, "s_electrons_gained_in_r²SCAN": 0.08, "initial-state_shift_in_r²SCAN_eV": -0.28, "of_which_the_change_from_the_perfect_film_eV": 0.09, "shift_with_the_hole_eV": {"r²SCAN": -0.66, "LAK": -0.67, "HSE06": -0.73}}], "other_atoms_within_4_Å": {"columns": "the atom (and its neighbours), its distance from the defect in Å, its initial-state shift in r²SCAN, and the change in that from the perfect film, in eV", "rows": ["O 106 (Ga2Zn) 2.78 -0.10 -0.07", "O 117 (GaZn2) 2.80 -0.84 -0.05", "O 153 (Ga3) 2.84 0.29 -0.13", "O 81 (Ga2Zn) 2.91 -0.53 -0.15", "O 102 (Ga2Zn) 2.95 -0.48 -0.31", "O 87 (GaZn2) 3.05 -0.85 0.12", "O 116 (Ga2Zn) 3.06 -0.70 -0.38", "O 84 (Ga3) 3.23 -0.24 -0.22", "Zn 61 (4 O) 3.27 -0.46 0.41", "Ga 32 (4 O) 3.31 -0.47 -0.07", "Ga 13 (4 O) 3.51 -0.48 -0.17", "Ga 43 (4 O) 3.55 -0.31 -0.20", "O 158 (Ga2Zn) 3.58 -0.30 -0.08", "Ga 17 (4 O) 3.59 0.10 0.15", "O 139 (Ga2Zn, was Ga2) 3.61 0.01 0.32", "O 136 (Ga2Zn) 3.71 0.27 0.09", "Ga 16 (4 O) 3.74 -0.08 -0.27", "O 163 (GaZn2) 3.78 -0.33 -0.09", "Zn 70 (4 O, was 3 O) 3.81 0.05 -0.29", "Ga 18 (4 O) 3.99 0.10 0.32"]}, "initial-state_shifts_in_r²SCAN_of_the_cell's_95_O": {"mean_change_from_the_perfect_film_of_the_13_within_4_Å_eV": -0.11, "greatest_eV": {"here": 0.94, "at_the_same_sites_in_the_perfect_film": 1.01}, "number_over_+0.8_eV": {"here": 1, "at_the_same_sites_in_the_perfect_film": 1}}, "mean_seconds_for_one_hole_on_16_vCPUs,_with_the_last_two_starting_from_r²SCAN's_orbitals": {"the start in PBEsol": 242, "r²SCAN": 310, "LAK": 330, "HSE06": 2570}, "run_times": ["r²SCAN ground state, with core levels and field gradients, in VASP, 2 runs (167 to 168 atoms): 624 to 762 s each on 16 vCPUs (AMD EPYC).", "single points with a core hole in r²SCAN, then LAK, then HSE06, in VASP, 3 runs (167 atoms): 2,360 to 4,867 s each on 16 vCPUs (AMD EPYC, Intel Xeon).", "LAK ground state, with core levels and field gradients, in VASP (167 atoms): 586 s on 16 vCPUs (AMD EPYC).", "HSE06 ground state, with core levels and field gradients, in VASP (167 atoms): 4,306 s on 16 vCPUs (AMD EPYC)."]}